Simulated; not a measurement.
{"formula": "Ni13Ir3", "space_group": "Amm2", "property": "orbital make-up of the electronic states", "method": {"name": "r²SCAN, with Löwdin's projections of the states", "program": "our DFT code", "known_error": "In our tests on 61 crystals, our DFT code and VASP agreed within 0.05 eV on a centre and 1 point on a share nine times in ten, but another choice of orbitals often changes a share by 10 to 60% of itself, and typically moves a centre by 0.1 eV, or by 0.3 for an early metal's d and 0.7 for a metal's p."}, "notes": ["Our DFT code projects the states on free atoms' orbitals, made orthogonal by Löwdin's method, and our own script averages over energy, so counts and shares are approximate.", "A shell's centre is the mean energy of the middle 80% of its filled states, over all its element's atoms, and its marks are the means around their 10% and 90% points. Its count includes its share of the bonds, so a formally empty shell has one too.", "Energies are from the Fermi level, and states are counted down to −12 eV. A shell may have gaps between its marks, so its centre is a mean and needn't be a level. Weight in a distant band can pull a mark far out, and the centre too.", "Densities of states are of both spins, and are converged to about 5%, except beside narrow peaks and in dips. Those at the Fermi level are averaged over about 0.1 eV, so beside a steep edge they take in its tail.", "The rest of the states lies in shells that aren't named, such as most elements' outer s, or in no orbital, as between the atoms. Most metals' empty p shells aren't projected on, so their neighbours' counts and shares take in part of that weight.", "These states are calculated without spin–orbit coupling, which would split Ir 5d.", "The remaining notes are on the crystal's structure and ground state.", "The magnetic orders were compared without spin–orbit coupling, which is strong on Ir, and can change which is lowest.", "r²SCAN can give a metal moments that are too large, or that the real one lacks, and can choose the wrong order."], "values": {"filled_shells": {"Ni 3d": {"electrons_per_atom": 8.8, "centre_eV": -2.33, "lower_mark_eV": -4.4, "upper_mark_eV": -0.7}, "Ir 5d": {"electrons_per_atom": 8.0, "centre_eV": -3.69, "lower_mark_eV": -6.0, "upper_mark_eV": -0.7}}, "states_at_the_fermi_level_per_eV_per_atom": 1.18, "mean_states_per_eV_per_atom_in_ranges_from_the_fermi_level": {"−1.5 to 0 eV": 1.65, "−0.3 to 0 eV": 1.17, "0 to 0.3 eV": 1.19, "0 to 1.5 eV": 0.74}, "shares_at_the_fermi_level_percent": {"Ni 3d": 78, "Ir 5d": 16, "the rest": 7}, "states_at_the_fermi_level_per_eV_per_atom_of_its_element": {"Ni 3d": 1.13, "Ir 5d": 0.99}}, "structure": {"cell": {"a": 7.144, "b": 7.141, "c": 7.142}, "sites": [["Ni", "2a", 0, 0, 0], ["Ni", "2a", 0, 0, 0.4886], ["Ni", "2b", 0.5, 0, 0.4917], ["Ni", "4c", 0.2473, 0, 0.2485], ["Ni", "4d", 0, 0.2452, 0.2451], ["Ni", "4e", 0.5, 0.246, 0.2456], ["Ni", "8f", 0.2463, 0.2487, 0.495], ["Ir", "2b", 0.5, 0, 0.9997], ["Ir", "4c", 0.2456, 0, 0.7422]], "relaxed_in": "r²SCAN", "starting_structure": "a calculated one from the Alexandria database"}, "ground_state": {"method": "r²SCAN", "program": "our DFT code", "energy_above_hull_meV_per_atom": 27, "magnetic_order": "ferromagnetic"}, "notes_on_the_results": {"notes": ["Within 1.5 eV of the Fermi level the density of states, per eV and atom and averaged over about 0.1 eV, is highest (2.50) at −1.40 eV. Within 1.5 eV of the Fermi level it is lowest (0.29) at the upper end of that range."]}, "run_times": {"this_property": ["Our DFT code, r²SCAN single point with density of states (16 atoms, 245 k-points, 1,521-point k-mesh for the density of states, spin-polarised): 4.2 min on 16 vCPUs (AMD EPYC)."]}}